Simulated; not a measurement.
{"series": "Knocking atoms off bare Al(111), then modified (added Br: 9 in the cell, or 10.9 per nm²), along the normal", "what_changes": "the kicked atoms", "about": "These values are gathered from the members' own records, and the series may have further members that aren't given here. A pair of members is compared in the methods that have both. The methods disagree on it if two put it in opposite orders, each by more than any stated margin, and it's otherwise too close to tell if one is within that margin. Signs are counted likewise. A percentage is null where the mean size is within the margin. Agreement between methods doesn't show that they're right.", "quantities": [{"quantity": "the least kick that takes it off, in eV", "methods_and_checks": ["Molecular dynamics in r²SCAN in VASP, on few k-points, with each threshold found to within 3%. Where surfaces are compared, each has one site, chosen for its few bonds to the host, and beside a foreign atom if any is. It needn't be the easiest site. A group's atoms all get the same velocity, and the threshold for a recoil of just one of them could be quite different. A sample was searched again in other functionals. Three thresholds in r²SCAN were checked against electron-beam damage. A threshold's largest part is the energy to free an atom, which was checked by 24 elements' cohesive energies, without zero-point or spin–orbit terms. In r²SCAN those are a mean of 0.36 eV (6%) off, and the differences between elements 0.51 eV (25%), of which 94% have the right sign. The three thresholds meet the marks that were set beforehand, but those differences miss theirs, of 20%, so a comparison between elemental solids is rough."], "members": [{"member": "AlBr₂ from atom 65, with 2 bonds to Br", "note": "AlBr₃ leaves. Its own record lists doubts.", "r²SCAN": 1.73, "PBEsol": 2.8, "RPBE": 0.218}, {"member": "Br from atom 66, with 1 bond to Al", "note": "Br₃Al leaves. Its own record lists doubts.", "r²SCAN": 3.1}]}, {"quantity": "the frozen removal energy, in eV", "methods_and_checks": ["In VASP, on few k-points. The energy to take the kicked atoms far away with every atom frozen, theirs and the slab's, as single points on the r²SCAN structure. The slab and the free atoms are each neutral, and each the lowest that a few starting spins led to. The other methods start from r²SCAN's electronic states, and only rVV10 has long-range dispersion. Nothing relaxes, so it's more than a desorption energy. It can't be measured."], "members": [{"member": "AlBr₂ from atom 65, with 2 bonds to Br", "note": "Its own record lists doubts.", "r²SCAN": 3.19, "r²SCAN+rVV10": 3.57, "PBEsol": 3.24, "RPBE": 2.28}, {"member": "Br from atom 66, with 1 bond to Al", "note": "Its own record lists doubts.", "r²SCAN": 4.34, "r²SCAN+rVV10": 4.44, "PBEsol": 4.39, "RPBE": 3.95}], "agreement": {"margin": 0.1, "all methods": {"on_each_member's_sign": {"agree": 2, "disagree": 0}, "on_each_pair's_order": {"agree": 1, "disagree": 0}}, "r²SCAN+rVV10 against r²SCAN": {"on_each_member's_sign": {"agree": 2, "disagree": 0}, "on_each_pair's_order": {"agree": 1, "disagree": 0}, "mean_difference": 0.24, "mean_absolute_difference_as_percent_of_the_mean_size": 6.4, "mean_absolute_difference_in_changes_between_members_as_percent_of_their_mean_size": 24.3}, "PBEsol against r²SCAN": {"on_each_member's_sign": {"agree": 2, "disagree": 0}, "on_each_pair's_order": {"agree": 1, "disagree": 0}, "mean_difference": 0.05, "mean_absolute_difference_as_percent_of_the_mean_size": 1.3, "mean_absolute_difference_in_changes_between_members_as_percent_of_their_mean_size": 0.0}, "RPBE against r²SCAN": {"on_each_member's_sign": {"agree": 2, "disagree": 0}, "on_each_pair's_order": {"agree": 1, "disagree": 0}, "mean_difference": -0.65, "mean_absolute_difference_as_percent_of_the_mean_size": 17.3, "mean_absolute_difference_in_changes_between_members_as_percent_of_their_mean_size": 45.2}}}]}